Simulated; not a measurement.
{"formula": "HoRhSn", "space_group": "P-62m", "property": "Mössbauer parameters", "of": {"nucleus": "119Sn"}, "method": {"name": "r²SCAN", "program": "our DFT code", "known_error": "In our tests its isomer shifts missed 27 measured ones by 0.12 mm/s on average, and its splittings were typically a quarter off, and too large for tin(II)."}, "notes": ["The parameters are for atoms at rest. Velocities are for the γ ray of 23.87 keV. The splitting has the sign of eQVzz, for the excited level's tabulated quadrupole moment Q of −132 mb (Stone, IAEA, INDC(NDS)-0833, 2021).", "The isomer shift is against CaSnO₃ or SnO₂, from the density at the nucleus by a straight line that is fitted to the measured shifts of 27 sites. How well it ranks similar crystals hasn't been tested. Any hyperfine field from the 4f moments of Ho is left out.", "Spin–orbit coupling is left out, which can move the gradients at and beside Sn. In our tests it moved some heavy elements' by next to nothing, and Bi's in Bi₂Se₃ by over half.", "The remaining notes are on the crystal's structure and ground state.", "Ho is calculated as trivalent, with its 4f electrons held in the core, so their moment and levels are left out. Its PAW file is pslibrary's, regenerated with an added f projector that was set by agreement with VASP.", "The ground state's values with spin–orbit coupling are our DFT code's without it, plus the changes that VASP finds in r²SCAN, since our DFT code can't add it with our PAW files that hold 4f electrons in the core."], "caution": "The crystal's structure or ground state is in some doubt; see the notes after the results.", "values": {"sites": {"Sn": {"isomer_shift_mm_per_s": 1.69, "quadrupole_splitting_mm_per_s": 0.77, "Vzz_1e21_V_per_m2": -8.68, "asymmetry": 0.69, "Vzz_axis": "at right angles to c"}}}, "structure": {"cell": {"a": 7.555, "c": 3.746}, "sites": [["Ho", "3f", 0.4046, 0, 0], ["Rh", "1a", 0, 0, 0], ["Rh", "2d", "1/3", "2/3", 0.5], ["Sn", "3g", 0.7359, 0, 0.5]], "relaxed_in": "r²SCAN", "starting_structure": "a measured one from the Crystallography Open Database"}, "ground_state": {"method": "r²SCAN", "program": "our DFT code", "energy_above_hull_meV_per_atom": 0, "magnetic_order_without_4f_moments": "none"}, "notes_on_the_results": {"notes": ["By Löwdin's projections, Sn's valence shell holds 1.31 s and 2.88 p electrons, of which the p orbital along the axis of Vzz holds 1.05 electrons, and the two across it 0.92 each on average. These counts move charge from anions to cations, so they compare only between sites with like neighbours, and to about 0.03 electron. In our tests an imbalance of under 0.2 electron followed the gradient poorly. In a few test crystals an s electron was worth about +3.6 mm/s of shift, and a p electron −0.4.", "The remaining notes are on the crystal's structure and ground state.", "Learned potentials relaxed some other structures of this formula and put them higher, and DFT didn't calculate them, so one may still be lower."]}, "run_times": {"this_property": ["Our DFT code, r²SCAN single point with electric field gradients (9 atoms, 2,662 k-points): 25 s on 16 vCPUs (AMD EPYC).", "Our DFT code, r²SCAN single point with electric field gradients (9 atoms, 1,377 k-points): 47 s on 4 vCPUs (AMD EPYC).", "Our DFT code, r²SCAN single point (9 atoms, 637 k-points): 33 s on 4 vCPUs (AMD EPYC).", "Together these used 12 vCPU-minutes."]}}